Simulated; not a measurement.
{"formula": "BaSr2CoO5", "space_group": "I4/mcm", "property": "dielectric response", "method": {"name": "r²SCAN+U (U = 2.3 eV on Co) finite displacements for the vibrations and the Born charges, by forces and Berry phases, and HSE06 perturbation theory for the electronic permittivity, at 0 K, in its magnetic order", "program": "dft", "known_error": "In our tests of this method on magnetic insulators in which HSE06 gave a value, most of them with a U, the electronic permittivity was typically 5% from the measured one (12 crystals, whose mean errors reached 10%), and the static one typically 7% (15, many measured at room temperature, whose mean errors reached 21%)."}, "notes": ["Perturbation theory here doesn't take r²SCAN with spin, so the electronic permittivity is HSE06's, on the same structure.", "The indices and the reflectance, at normal incidence, hold well below the gap and above the vibrations, and the polarisability is by Clausius and Mossotti's relation. A single permittivity is a mean over directions, and the single index and the reflectance follow from the mean electronic permittivity. The principal indices are listed lowest first, and the birefringence is their spread.", "Tensors have x along a and y in the plane of a and b, and a Born tensor is that of the atom at its site's listed position, with a row for each direction of the field. An element's sites are numbered in the structure's order.", "The listed frequencies are harmonic, at Γ and transverse, with each degenerate set given once. Stability away from Γ wasn't calculated.", "The remaining notes are on the crystal's structure and ground state.", "In our tests on oxides, the gap in r²SCAN with a U missed measured ones by 0.5 eV on average, and was about as often too wide as too narrow.", "r²SCAN+U can choose the wrong magnetic order, or give one to a crystal that really has none."], "caution": "Some of these results are doubtful; see the notes after them.", "values": {"static_permittivity": 18.1, "electronic_permittivity": 4.29, "ionic_permittivity": 13.8, "refractive_index": 2.07, "principal_refractive_indices": [2.023, 2.023, 2.166], "birefringence": 0.143, "reflectance_below_the_gap": 0.122, "electronic_polarisability_Å3_per_formula_unit": 17.3, "static_permittivity_tensor": [[15.5, 0, 0], [0, 15.5, 0], [0, 0, 23.3]], "electronic_permittivity_tensor": [[4.09, 0, 0], [0, 4.09, 0], [0, 0, 4.69]], "born_charges_e": [{"site": "Ba", "mean": 2.54, "tensor": [[2.7, 0, 0], [0, 2.7, 0], [0, 0, 2.23]]}, {"site": "Sr", "mean": 2.74, "tensor": [[2.55, 0.31, 0], [0.31, 2.55, 0], [0, 0, 3.12]]}, {"site": "Co", "mean": 2.31, "tensor": [[1.96, 0, 0], [0, 1.96, 0], [0, 0, 3.02]]}, {"site": "O1", "mean": -2.81, "tensor": [[-2.62, 0.53, 0], [-0.53, -2.62, 0], [0, 0, -3.2]]}, {"site": "O2", "mean": -1.88, "tensor": [[-1.79, -0.37, -0.46], [-0.37, -1.79, -0.46], [-0.64, -0.64, -2.07]]}], "infrared_active_frequencies_cm-1": [98, 106, 126, 152, 171, 186, 207, 263, 274, 326, 362, 665, 682], "permittivity_that_each_adds": [2.46, 0.1, 1.53, 1.42, 2.62, 1.45, 2.01, 0.49, 1.12, 0.03, 0.04, 0.27, 0.24], "other_optical_frequencies_cm-1": [70, 85, 88, 112, 135, 141, 144, 159, 159, 171, 176, 195, 205, 215, 248, 273, 304, 354, 360, 376, 647, 692, 709, 711], "highest_polar_longitudinal_frequency_cm-1": 746}, "structure": {"cell": {"a": 6.99, "c": 11.319}, "sites": [["Ba", "4a", 0, 0, 0.25], ["Sr", "8h", 0.1769, 0.6769, 0], ["Co", "4b", 0, 0.5, 0.25], ["O", "4c", 0, 0, 0], ["O", "16l", 0.1397, 0.6397, 0.3506]], "relaxed_in": "r²SCAN+U (U = 2.3 eV on Co)", "starting_structure": "a calculated one from the Alexandria database"}, "ground_state": {"method": "r²SCAN+U", "program": "dft", "energy_above_hull_meV_per_atom": 0, "magnetic_order": "antiferromagnetic"}, "notes_on_the_results": {"notes": ["Of the 13.8 that the ions add to the mean permittivity, 2.62 comes from the vibration at 171 cm⁻¹ (kinetic energy 59% Sr and 26% O), 2.46 from that at 98 cm⁻¹ (65% Ba and 18% O) and 2.01 from that at 207 cm⁻¹ (85% O). The polar vibrations' mean frequency, weighted by what each adds and taken over inverse squares, is 149 cm⁻¹.", "The lowest optical vibration's kinetic energy is 81% Ba and 19% Sr, and the highest one's 100% O.", "Where the gap without exact exchange is narrow or closed, as it is here, HSE06's electronic permittivity can be far off.", "The structure's symmetry forbids piezoelectricity.", "For comparison, the crystal was relaxed again and calculated wholly in PBEsol, with a U of 3.32 eV on Co. Its volume there is 2.7% smaller. Its gap on the k-mesh is then 0.41 eV. That gives a mean electronic permittivity of 7.89 and a static one of 23.4, with the lowest vibration at 70 cm⁻¹. That relaxation, and any run in PBEsol with phonons or Berry phases, count in this record's times, but not in its values."]}, "run_times": {"this_property": ["r²SCAN+U finite-difference Γ-point phonons with their ground state (36 atoms, 72 k-points, spin-polarised): 6.4 min on 16 vCPUs (AMD EPYC).", "r²SCAN+U single point with Berry-phase polarisation, 14 runs (36 atoms, 144 k-points, spin-polarised): 32 s to 6.1 min each on 16 vCPUs, summing to 27 min.", "HSE06 single point (36 atoms, 16 k-points, spin-polarised): 60 s on 16 vCPUs (AMD EPYC).", "HSE06 DFPT permittivity and Born charges with their ground state (36 atoms, 16 k-points, spin-polarised): 68 min on 32 vCPUs (Intel Xeon).", "PBEsol+U single point, 2 runs (36 atoms, 16 k-points, spin-polarised): 21 to 23 s each on 4 vCPUs (AMD EPYC).", "PBEsol+U single point, 2 runs (36 atoms, spin-polarised): 18 s (72 k-points) and 25 s (128 k-points) on 16 vCPUs (AMD EPYC).", "PBEsol+U search for the lowest filling of the orbitals (36 atoms, 8 k-points, spin-polarised, light settings): 14 s on 4 vCPUs (AMD EPYC).", "PBEsol+U relaxation (36 atoms, 36 k-points, spin-polarised, 6 steps): 20 s on 16 vCPUs (AMD EPYC).", "PBEsol+U single point with band energies, 2 runs (36 atoms, 72 k-points, spin-polarised): 22 s (bands at 3 k-points) and 35 s (bands at 45 k-points) on 16 vCPUs (AMD EPYC).", "PBEsol+U DFPT Γ-point phonons, permittivity and Born charges with their ground state (36 atoms, 72 k-points, 144-point k-mesh for the density and further k-points of its own for the field's response, spin-polarised): 7.0 min on 32 vCPUs (Intel Xeon).", "Together these used 50 vCPU-hours."]}}